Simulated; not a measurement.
{"formula": "Co2Rh3Pt4", "space_group": "C2/m", "property": "orbital make-up of the electronic states", "method": {"name": "r²SCAN, with Löwdin's projections of the states", "program": "our DFT code", "known_error": "In our tests on 61 crystals, our DFT code and VASP agreed within 0.05 eV on a centre and 1 point on a share nine times in ten, but another choice of orbitals often changes a share by 10 to 60% of itself, and typically moves a centre by 0.1 eV, or by 0.3 for an early metal's d and 0.7 for a metal's p."}, "notes": ["Our DFT code projects the states on free atoms' orbitals, made orthogonal by Löwdin's method, and our own script averages over energy, so counts and shares are approximate.", "A shell's centre is the mean energy of the middle 80% of its filled states, over all its element's atoms, and its marks are the means around their 10% and 90% points. Its count includes its share of the bonds, so a formally empty shell has one too.", "Energies are from the Fermi level, and states are counted down to −12 eV. A shell may have gaps between its marks, so its centre is a mean and needn't be a level. Weight in a distant band can pull a mark far out, and the centre too.", "Densities of states are of both spins, and are converged to about 5%, except beside narrow peaks and in dips. Those at the Fermi level are averaged over about 0.1 eV, so beside a steep edge they take in its tail.", "The rest of the states lies in shells that aren't named, such as most elements' outer s, or in no orbital, as between the atoms. Most metals' empty p shells aren't projected on, so their neighbours' counts and shares take in part of that weight.", "These states are calculated without spin–orbit coupling, which would split Pt 5d.", "The remaining notes are on the crystal's structure and ground state.", "r²SCAN puts the magnetic metals Cr, Fe and Co too low in energy beside many of their compounds, so one that has been made can seem unstable, most of all where that element is among its competing phases.", "The magnetic orders were compared without spin–orbit coupling, which is strong on Rh, and can change which is lowest.", "r²SCAN can give a metal moments that are too large, or that the real one lacks, and can choose the wrong order."], "structure": {"cell": {"a": 8.624, "b": 3.855, "c": 8.114, "beta": 109.78}, "sites": [["Co", "4i", 0.3337, 0, 0.7737], ["Rh", "2a", 0, 0, 0], ["Rh", "4i", 0.3283, 0, 0.4464], ["Pt", "4i", 0.0024, 0, 0.6694], ["Pt", "4i", 0.334, 0, 0.1091]], "relaxed_in": "r²SCAN", "starting_structure": "a calculated one from the Alexandria database"}, "values": {"filled_shells": {"Co 3d": {"electrons_per_atom": 7.5, "centre_eV": -2.88, "lower_mark_eV": -5.1, "upper_mark_eV": -0.7}, "Rh 4d": {"electrons_per_atom": 8.2, "centre_eV": -2.85, "lower_mark_eV": -5.7, "upper_mark_eV": -0.6}, "Pt 5d": {"electrons_per_atom": 8.9, "centre_eV": -3.71, "lower_mark_eV": -6.0, "upper_mark_eV": -1.0}}, "states_at_the_fermi_level_per_eV_per_atom": 0.89, "mean_states_per_eV_per_atom_in_ranges_from_the_fermi_level": {"−1.5 to 0 eV": 1.26, "−0.3 to 0 eV": 1.09, "0 to 0.3 eV": 0.86, "0 to 1.5 eV": 0.88}, "shares_at_the_fermi_level_percent": {"Rh 4d": 40, "Pt 5d": 31, "Co 3d": 22, "the rest": 7}, "states_at_the_fermi_level_per_eV_per_atom_of_its_element": {"Co 3d": 0.88, "Rh 4d": 1.06, "Pt 5d": 0.62}}, "ground_state": {"method": "r²SCAN", "program": "our DFT code", "energy_above_hull_meV_per_atom": 35, "magnetic_order": "ferromagnetic"}, "notes_on_the_results": {"notes": ["Within 1.5 eV of the Fermi level the density of states, per eV and atom and averaged over about 0.1 eV, is highest (1.42) at −1.15 eV. Within 1.5 eV of the Fermi level it is lowest (0.42) at the upper end of that range."]}, "run_times": {"this_property": ["Our DFT code, r²SCAN single point with density of states (9 atoms, 10×10×10 k-mesh, 19×19×19 k-mesh for the density of states, spin-polarised): 4.6 min on 16 vCPUs (AMD EPYC)."]}}